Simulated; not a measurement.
{"formula": "Na2S2", "space_group": "P6_3/mmc", "property": "relaxed structure and ground state", "method": {"name": "vdW-DF2", "program": "VASP 6.6.1", "in_general": "The crystal is relaxed with density functional theory in VASP, a plane-wave PAW code, using vdW-DF2, a nonlocal van der Waals functional, with spin. DFT starts from a learned potential's guess (PET-MAD or PET-OMat) where that lies near the starting structure, and from the starting structure too where the guess goes far. A few collinear magnetic orders are tried wherever a moment survives, and the relaxation keeps the starting symmetry unless such an order lowers it. All this is at 0 K, for perfectly ordered crystals, without zero-point energy, spin–orbit coupling or a Hubbard U. VASP gives the energies, forces and stresses, and our own optimiser moves the atoms and the cell, with the stress corrected for the finite cutoff.", "caveats": ["This is β-Na₂S₂, one of its two hexagonal forms."]}, "notes": ["Its formula, as written here, counts as 2 formula units."], "structure": {"cell": {"a": 4.509, "c": 10.451}, "sites": [["Na", "2a", 0, 0, 0], ["Na", "2c", "1/3", "2/3", 0.25], ["S", "4f", "1/3", "2/3", 0.6428]], "relaxed_in": "vdW-DF2", "starting_structure": "a calculated one from the Materials Project", "before_relaxation": {"space_group": "P6_3/mmc", "cell": {"a": 4.452, "c": 10.176}, "sites": [["Na", "2a", 0, 0, 0], ["Na", "2c", "1/3", "2/3", 0.25], ["S", "4f", "1/3", "2/3", 0.6442]]}}, "values": {"volume_Å3_per_atom": 23.0, "density_g_per_cm3": 1.99, "formation_energy_eV_per_atom": -1.027, "band_gap_eV": 1.02, "least_direct_gap_eV": 1.02, "magnetic_order": "none"}, "notes_on_the_results": {"notes": ["Relaxed Na₂S₂ (its formula unit is taken as NaS): space group P6_3/mmc, 8 atoms in the primitive cell, 23.00 Å³ per atom, 1.99 g/cm³", "Neighbours: Na1 has 6 S at 3.00 Å [NaS₆ octahedron, angles 83 to 97°]. Na2 has 6 S at 2.83 Å. S has 1 S at 2.24 Å and 6 Na (3 at 2.83 and 3 at 3.00 Å). The shortest Na–Na distance is 3.69 Å.", "Formation energy: −1.027 eV per atom, from bcc Na (space group Im-3m) and orthorhombic S₈ (space group Fddd).", "Magnetism: no moments survive from a start with parallel spins.", "Band gap (vdW-DF2): 1.02 eV, direct, at Γ."]}, "run_times": {"this_calculation": ["VASP, vdW-DF2 single point, 2 runs (8 atoms): 17 s (32 k-points, spin-polarised, light settings) and 26 s (147 k-points) on 16 vCPUs (Intel Xeon).", "The learned potential PET-OMat, finite-difference Hessian to precondition DFT's relaxation (8 atoms): 9 s on 4 vCPUs (Intel Xeon).", "VASP, vdW-DF2 relaxation (8 atoms, 32 k-points, 4 steps): 65 s on 16 vCPUs (Intel Xeon).", "VASP, vdW-DF2 single point with band energies (8 atoms, 75 k-points, bands at 48 k-points): 52 s on 16 vCPUs (AMD EPYC).", "Together these used 43 vCPU-minutes."]}}